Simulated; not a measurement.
{"formula": "Ba1.5Sr0.5SiO4", "space_group": "Pnma", "property": "random alloy", "of": {"alloy": "(Ba1-xSrx)2SiO4", "x": 0.25}, "method": {"name": "r²SCAN on a special quasirandom cell of 112 atoms, at 0 K and without the entropy of mixing; the gap is HSE06's without spin–orbit coupling, self-consistent on one k-point, plus what a dense mesh adds in the end members, and with degenerate band edges averaged", "program": "The DFT code, and icet 4.0 for the arrangement", "known_error": "In our tests on 19 crystals other than halides to which it gave over 6 eV, HSE06 missed the measured gap, mostly an edge of absorption, by 0.65 eV on average, and was usually too narrow; in 15 alloys, mostly of tetrahedral semiconductors, its bowing was 0.2 eV off on average."}, "notes": ["Sr is spread evenly over 2 kinds of site, though real atoms may prefer one."], "structure": {"cell": {"a": 7.416, "b": 5.758, "c": 10.185}, "sites": [[{"Ba": 0.75, "Sr": 0.25}, "4c", 0.0066, 0.25, 0.1956], [{"Ba": 0.75, "Sr": 0.25}, "4c", 0.339, 0.25, 0.9198], ["Si", "4c", 0.274, 0.25, 0.5793], ["O", "4c", 0.1918, 0.25, 0.429], ["O", "4c", 0.4926, 0.25, 0.5805], ["O", "8d", 0.1954, 0.0176, 0.6509]], "relaxed_in": "r²SCAN", "starting_structure": "one between the relaxed Ba2SiO4 and Sr2SiO4, both begun in the structure of Ba2SiO4, which is a calculated one from the Materials Project"}, "values": {"band_gap_eV": 6.34, "band_gap_with_spin_orbit_eV": 6.34, "gap_type": "direct", "valence_top_at": "Γ", "conduction_bottom_at": "Γ", "bowing_at_this_x_eV": 0.17, "end_members_gaps_in_this_structure_eV": {"Ba2SiO4": 6.42, "Sr2SiO4": 6.24}, "mixing_energy_meV_per_atom": 8.2, "interaction_parameter_eV_per_shared_site": 0.153, "formation_energy_eV_per_atom": -3.262, "density_g_per_cm3": 5.22, "volume_Å3_per_atom": 15.53, "volume_above_vegards_law_percent": 0.5}, "ground_state": {"method": "r²SCAN", "program": "dft", "energy_above_hull_meV_per_atom": 17}, "notes_on_the_results": {"notes": ["By a learned potential, Sr2SiO4 would distort in this structure and gain 7 meV per atom. Its energy and volume leave that out, while the alloy's cell was free to distort, so the mixing energy may be too low, and the departure from Vegard's law may be the distortion's.", "Among measured and predicted phases the hull is of Ba2SiO4 (Pnma) and BaSrSiO4 (P2_12_12_1), and lies 9 meV per atom below the end members in this structure, from which the mixing energy is taken.", "The structure is the supercell's average, in Ba2SiO4's symmetry, and the atoms lie up to 0.30 Å from its sites. A learned potential took the relaxation's first steps, and DFT finished it.", "The formation energy is relative to fcc Sr (ferromagnetic in r²SCAN, unlike the real metal; the moments lower that metal by about 8 meV per Sr atom), bcc Ba, diamond Si and O₂ molecules."]}, "run_times": {"this_property": ["r²SCAN single point (28 atoms, 24 k-points, spin-polarised): 20 s on 4 vCPUs (AMD EPYC).", "r²SCAN single point (28 atoms, 90 k-points): 7 s on 16 vCPUs (AMD EPYC).", "r²SCAN relaxation (28 atoms, 24 k-points, 5 steps): 9 s on 16 vCPUs (Intel Xeon).", "r²SCAN single point with band energies, 2 runs (28 atoms, 24 k-points): 6 s (bands at 14 k-points) and 9 s (bands at 57 k-points) on 16 vCPUs (AMD EPYC).", "The learned potential PET-MAD, first guess at the structure, which DFT may not use (28 atoms): 15 s on 4 vCPUs (AMD EPYC).", "r²SCAN single point, 4 runs (28 atoms): from 13 s (24 k-points, spin-polarised) to 26 s (32 k-points) on 4 vCPUs (AMD EPYC), summing to 76 s.", "r²SCAN single point (28 atoms, 96 k-points): 11 s on 16 vCPUs (AMD EPYC).", "r²SCAN relaxation, 3 runs: from 8 s (28 atoms, 24 k-points, 4 steps) to 1.7 min (112 atoms, 2×2×2 k-mesh, 6 steps) on 16 vCPUs (AMD EPYC), summing to 2.0 min.", "r²SCAN single point with band energies, 2 runs: 12 s (28 atoms, 24 k-points, bands at 54 k-points) and 26 s (112 atoms, 1 k-point, bands at 4 k-points) on 16 vCPUs (AMD EPYC).", "r²SCAN single point with band energies, 3 runs (28 atoms): from 8 s (24 k-points, bands at 4 k-points) to 13 s (4 k-points, bands at 3 k-points) on 4 vCPUs (AMD EPYC), summing to 32 s.", "The learned potential PET-MAD, relaxations of the shaken end members, with the choice of their supercell (112 atoms): 3.0 min on 4 vCPUs (AMD EPYC).", "HSE06 single point with band energies, 4 runs (28 atoms, bands at 3 k-points): from 20 s (18 k-points) to 33 s (4 k-points) on 16 vCPUs (AMD EPYC), summing to 1.7 min.", "icet and the learned potential PET-MAD, search for a special quasirandom structure, and its relaxation to start DFT from (112 atoms): 2.9 min on 4 vCPUs (AMD EPYC).", "r²SCAN+SOC single point with band energies, 2 runs (28 atoms, 4 k-points, bands at 3 k-points): 12 to 13 s each on 16 vCPUs (AMD EPYC).", "HSE06 single point with unfolded bands (112 atoms, 1 k-point, bands at 3 k-points): 20 min on 16 vCPUs (AMD EPYC).", "Together these used 7.3 vCPU-hours.", "Its runs, timed or not, include those on its pure end members."]}}